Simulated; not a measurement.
{"formula": "SrMnO4", "space_group": "P2_1/c", "property": "infrared spectrum", "method": {"name": "PBEsol+U (U = 3.9 eV on Mn), from the harmonic vibrations at Γ and the Born charges", "program": "dft", "known_error": "In our tests of r²SCAN on 200 measured infrared and Raman lines of 41 crystals, half of the frequencies were within 1.6% and nine in ten within 7%, soft ones worst, but no intensity was compared with a measurement; none of those tests was on a magnet or was in PBEsol+U."}, "notes": ["By symmetry, the optical modes are 18Ag + 18Bg, seen in Raman spectra alone; and 17Au + 16Bu, seen in infrared spectra alone.", "Only a few kinds of bond are examined in naming a mode's motion, so it may also stretch others.", "The lines are at their harmonic, transverse frequencies. Stability away from Γ wasn't calculated. Intensities are areas, averaged over directions and for a mole of the formula as it's written. A relative one has the largest as 100, and is null where symmetry forbids the line. Brackets give the direction of the field that is absorbed. Only the main shares of the kinetic energy are given.", "The remaining notes are on the crystal's structure and ground state.", "In our tests on oxides, the gap in r²SCAN with a U missed measured ones by 0.5 eV on average, and was about as often too wide as too narrow.", "r²SCAN+U can choose the wrong magnetic order, or give one to a crystal that really has none."], "caution": "Some of these results are doubtful; see the notes after them.", "values": {"infrared_active_lines": 33, "strongest_line_cm-1": null}, "structure": {"cell": {"a": 6.722, "b": 7.374, "c": 8.569, "beta": 126.45}, "sites": [["Sr", "4e", 0.1721, 0.1577, 0.2729], ["Mn", "4e", 0.3101, 0.6651, 0.1975], ["O", "4e", 0.1143, 0.664, 0.6195], ["O", "4e", 0.2042, -0.0041, 0.7618], ["O", "4e", 0.3268, 0.6038, 0.0225], ["O", "4e", 0.4085, 0.2187, 0.1215]], "relaxed_in": "r²SCAN+U (U = 1.7 eV on Mn)", "starting_structure": "a guess, made by putting other elements into another crystal's structure, and relaxing or resizing it with learned potentials"}, "ground_state": {"method": "r²SCAN+U", "program": "dft", "energy_above_hull_meV_per_atom": 110, "magnetic_order": "ferromagnetic", "kind_of_order_is_decided_in_this_method": false}, "notes_on_the_results": {"notes": ["In r²SCAN+U the gap is under 0.3 eV, so the crystal was relaxed again in PBEsol+U, with a U of 3.9 eV on Mn. These results are for that crystal, and the structure that is given is the one from which it began. The new cell is 1.5% smaller, and its gap on the k-mesh is 0.17 eV. In PBEsol+U the least direct gap is only 0.16 eV, under our limit of 0.3 eV, below which the response to a field may not be converged. So the spectrum's numbers are only as calculated, and none but the number of lines counts as a value.", "The second strongest line, at 900 cm⁻¹, is 89% as strong as the strongest, so a small error could make them change places.", "The Born charges, as means over directions and each element's atoms, are 2.93 for Sr, 3.00 for Mn and −1.48 for O. A line's dipole needn't follow from the mean Born charges, since their principal values run from 1.90 to 3.96 for Mn and from −3.19 to −0.45 for O.", "The highest longitudinal wave lies at 931 cm⁻¹.", "The remaining notes are on the crystal's structure and ground state.", "The magnetic order is undecided, since the lowest states are too close to rank with confidence.", "The gap depends on the order: in r²SCAN+U and on the same k-points, another state, with opposed spins and no net moment, has a gap that is 0.25 eV wider."]}, "run_times": {"this_property": ["PBEsol+U single point, 4 runs (24 atoms, spin-polarised): from 17 s to 27 s (both of those: 36 k-points) on 4 vCPUs (Intel Xeon), summing to 85 s.", "PBEsol+U single point, 2 runs (24 atoms, spin-polarised): 23 s (128 k-points) and 29 s (126 k-points) on 16 vCPUs (Intel Xeon).", "PBEsol+U search for the lowest filling of the orbitals, 2 runs (24 atoms, 8 k-points, spin-polarised, light settings): 25 s to 9.4 min each on 4 vCPUs (Intel Xeon).", "PBEsol+U relaxation (24 atoms, 60 k-points, spin-polarised, 6 steps): 24 s on 16 vCPUs (Intel Xeon).", "PBEsol+U single point with band energies, 2 runs (24 atoms, 126 k-points, spin-polarised): 21 s (bands at 16 k-points) and 38 s (bands at 109 k-points) on 16 vCPUs (Intel Xeon).", "PBEsol+U DFPT Γ-point phonons, permittivity and Born charges with their ground state (24 atoms, 126 k-points, further k-points of its own for the field's response, spin-polarised): 19 min on 16 vCPUs (Intel Xeon).", "Together these used 6.3 vCPU-hours."]}}